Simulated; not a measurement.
{"what": "The passage of one Ru atom through graphene with a divacancy.", "series": ["Metals through graphene with a divacancy (the metal changes)", "Ru through openings in graphene (the opening changes)", "Ru through sheets with a divacancy (the sheet changes)"], "method": "Plane-wave PAW DFT in our DFT code, with a smooth cutoff about 450 eV, Gaussian smearing of 0.05 eV, a dipole correction and a search for lower electronic states at each minimum and top. Structures, and every value that names no other method, are from r²SCAN+rVV10 on a shifted 2×2 k-mesh, at its own lattice constant. The values of HSE06+rVV10, rev-vdW-DF2, RPBE are single points at those structures, and not their own minima or saddles. HSE06's rVV10 has our DFT code's own fitted damping. RPBE has no dispersion. Each value under energies includes the change that r²SCAN+rVV10 gave on a shifted 4×4 k-mesh. The periodic cell is neutral, with one guest, and the sheet free-standing, with no substrate, metal film or field. Energies are static, with no zero-point or thermal terms, and with collinear spin and no spin–orbit coupling.", "search": "The learned potential PET-MAD-S 1.6 proposed the structures: it dropped the atom on up to ten spots of each face (or of one, where they're alike) and put it at 16 random places in the sheet, all within 2.5 Å of the defect's middle, and relaxed 8 ways through, of which 1 had its minima relaxed in DFT. The minima and tops given here were then relaxed in r²SCAN+rVV10, with every atom free and the cell fixed, the tops by a climbing elastic band. The atom was also dropped into the widest channel in r²SCAN+rVV10 itself. The path is the lowest over all those hops, which may be joined through copies by symmetry. Hops that looked far lower than the highest weren't climbed. No path was tried on which the atom stays behind in place of one of the sheet's, so a lower route may exist.", "lab_check": "The barriers are unchecked, as we found no measured one for a metal's passage through a known opening. Against related measurements, mostly on supported sheets or bulk crystals, r²SCAN+rVV10 missed two of our marks. Taking a top under the free atom's energy plus 0.3 eV as passable, it gave 4 of 5 reported outcomes (3 of them inferred with DFT's help), but not the only one that was blocked, Au at bilayer silica. For K on graphene it gave a binding 46% (0.46 eV) stronger, and a height just over 7% lower, than those on graphite, against marks of 25% and 7%. It met our marks on 6 bond lengths in graphene's holes (1.2% off on average; 4 are EXAFS fits of N-doped carbon powders) and on adatoms' sites and magnetism (5 of 6 right, but not Co's site).", "known_errors": "The search can miss a lower path or minimum. A second one, with other random starts and twice the effort, moved 5 of 58 random cases' barriers by over 0.1 eV: one down by 0.4 eV (53%), and four up by 8 to 14%. Another learned potential led DFT to a barrier over 0.1 eV lower in 2 of 27 (by 4 to 5%), and to such a deeper minimum in 1 of 28 (by 7% of its binding). Cells about twice as large moved 10 barriers by 0.05 eV on average (1.5% of their mean, but 45% of the smallest), and their binding energies by up to 7%, though the cases that depend most on the k-mesh weren't among them. In 4 cases VASP, on the same structures, differed by up to 0.02 eV in the barrier (at most 8%) and up to 0.13 eV in the binding energy (29% of that one).", "definitions": "A minimum counts if the guest has pulled none of the sheet's atoms from its place and lies within 3.3 Å of the defect's axis, or else only where no other was found. A landing is the lowest such one that an atom dropped from that side relaxed into, which can lie within the sheet, or at which the proposed paths stopped at over 0.5 Å from the middle on that side, if the way from there has the same top. A barrier is the path's top over that landing, so it leaves out the energy to get away again afterwards. The binding energy is the free atom's and the empty sheet's, less that of the deepest minimum that counts, which needn't lie on the path. A height is over the sheet's middle plane, as that lies about the atom. The solid metal is hcp Ru.", "empty_sheet": {"cell": "C70", "unstrained_lattice_constant_A": 2.455, "faces_are_alike": true, "widest_straight_channel_radius_to_the_nuclei_A": 1.77, "buckling_A": 0.01, "cell_moment_muB": {"r²SCAN+rVV10": 0.0, "HSE06+rVV10": 0.0, "rev-vdW-DF2": 0.0, "RPBE": 0.0}, "work_function_of_the_upper_face_eV": 4.47, "about": "This is the lowest form that was found from starts near the plain cut. One whose atoms have hopped to other sites could be lower.", "largest_move_as_the_opening_relaxed_A": 0.34}, "free_atom_moment_muB": {"r²SCAN+rVV10": 4.0, "HSE06+rVV10": 4.0, "rev-vdW-DF2": 4.0, "RPBE": 4.0}, "outcome": "In r²SCAN+rVV10 the opening holds the atom 6.3 eV more tightly than the perfect sheet does, so getting away costs more than passing.", "energies": {"barrier_from_above_eV": {"r²SCAN+rVV10": 1.41, "HSE06+rVV10": 1.36, "rev-vdW-DF2": 1.44, "RPBE": 1.66}, "binding_energy_eV": {"r²SCAN+rVV10": 7.76, "HSE06+rVV10": 7.45, "rev-vdW-DF2": 7.84, "RPBE": 6.54}, "top_over_the_free_atom_eV": {"r²SCAN+rVV10": -6.35, "HSE06+rVV10": -6.09, "rev-vdW-DF2": -6.39, "RPBE": -4.89}, "deepest_minimum_over_the_solid_metal_eV": {"r²SCAN+rVV10": -1.09}, "top_over_the_solid_metal_eV": {"r²SCAN+rVV10": 0.32}, "deepest_minimum_over_an_adatom_on_the_perfect_sheet_eV": {"r²SCAN+rVV10": -6.32, "HSE06+rVV10": -6.09, "rev-vdW-DF2": -6.01, "RPBE": -5.62}, "top_over_an_adatom_on_the_perfect_sheet_eV": {"r²SCAN+rVV10": -4.92, "HSE06+rVV10": -4.73, "rev-vdW-DF2": -4.57, "RPBE": -3.97}}, "agreement": {"barrier_from_above": "The 4 functionals span 0.30 eV (21% of r²SCAN+rVV10's value), and agree on the sign.", "binding_energy": "The 4 functionals span 1.30 eV (17% of r²SCAN+rVV10's value), and agree on the sign.", "top_over_the_free_atom": "The 4 functionals span 1.50 eV (24% of r²SCAN+rVV10's value), and agree on the sign."}, "rates": {"about": "log₁₀ of the passages a second of an atom at the upper landing, by Arrhenius's law with an assumed, and not calculated, attempt frequency of 10¹³ per second. It leaves out getting away on the far side, and the atom's leaving by easier ways.", "at_100_C": {"r²SCAN+rVV10": -6.0, "HSE06+rVV10": -5.4, "rev-vdW-DF2": -6.4, "RPBE": -9.4, "spread_in_decades": 4.1}, "at_400_C": {"r²SCAN+rVV10": 2.4, "HSE06+rVV10": 2.8, "rev-vdW-DF2": 2.2, "RPBE": 0.6, "spread_in_decades": 2.2}}, "landing_from_above": {"height_A": 0.84, "nearest_neighbours_A": {"C": [2.01, 2.01, 2.01, 2.01]}, "guest_hirshfeld_moment_muB": 0.0, "guest_bader_charge_e": 0.76, "sheet_bonds_opened": ["C–C from 1.81 to 2.58 Å", "C–C from 1.81 to 2.58 Å"], "largest_move_of_a_sheet_atom_A": 0.48, "cell_moment_muB": {"r²SCAN+rVV10": 0.0, "HSE06+rVV10": 0.0, "rev-vdW-DF2": 0.0, "RPBE": 0.0}, "work_function_of_the_upper_face_eV": 4.16}, "top_of_the_path": {"height_A": 0.0, "nearest_neighbours_A": {"C": [1.85, 1.85, 2.05, 2.05, 2.31, 2.31]}, "guest_hirshfeld_moment_muB": 0.0, "guest_bader_charge_e": 0.81, "sheet_bonds_opened": ["C–C from 1.81 to 2.56 Å", "C–C from 1.81 to 2.56 Å"], "largest_move_of_a_sheet_atom_A": 0.4, "cell_moment_muB": {"r²SCAN+rVV10": 0.0, "HSE06+rVV10": 0.0, "rev-vdW-DF2": 0.0, "RPBE": 0.0}, "work_function_of_the_upper_face_eV": 4.59, "energy_of_bending_the_sheet_alone_eV": 2.64}, "path": {"about": "From above to below, in r²SCAN+rVV10, without the finer mesh. Energies count from the landing from above, and the images' include the smearing's entropy.", "steps": [{"minimum_eV": 0.0, "height_A": 0.84, "nearest_neighbours_A": {"C": [2.01, 2.01, 2.01, 2.01]}}, {"hop": "climbed", "top_eV": 1.42, "images_height_A": [0.84, 0.7, 0.0, -0.71, -0.84], "images_eV": [0.0, 0.12, 1.43, 0.11, 0.0], "images_cell_moment_muB": [0, 0, 0, 0, 0]}, {"minimum_eV": 0.0, "height_A": -0.84, "nearest_neighbours_A": {"C": [2.01, 2.01, 2.01, 2.01]}}], "crosses_this_far_from_the_axis_A": 0.3}, "structures": {"about": "Cartesian positions in Å, from r²SCAN+rVV10, of the guest and of 24 of the sheet's atoms about its way.", "cell": [[14.728, 0.0, 0.0], [-7.364, 12.755, 0.0], [0.0, 0.0, 14.0]], "empty": ["C -1.94 2.46 0.00", "C -0.87 1.54 0.00", "C -1.89 3.87 0.00", "C 1.89 -3.87 0.01", "C 0.87 -1.54 0.00", "C 1.94 -2.46 0.00", "C 1.77 0.02 0.00", "C 3.10 -0.45 0.00", "C 0.43 2.20 0.00", "C 1.69 1.48 0.00", "C 0.53 3.72 0.00", "C 3.20 -1.84 0.01", "C 4.29 0.30 0.00", "C 2.95 2.32 0.00", "C -4.29 -0.30 0.00", "C -4.23 -1.71 0.00", "C -2.95 -2.32 0.00", "C -3.10 0.45 0.00", "C -1.77 -0.02 0.00", "C -3.20 1.84 0.00", "C -0.53 -3.72 0.00", "C 0.64 -4.52 0.00", "C -1.69 -1.48 0.00", "C -0.43 -2.20 0.00"], "landing_from_above": ["Ru 0.00 0.00 0.96", "C -1.78 2.45 0.10", "C -0.52 1.79 0.21", "C -1.81 3.88 0.03", "C 1.81 -3.88 0.02", "C 0.52 -1.79 0.20", "C 1.78 -2.45 0.09", "C 1.81 0.44 0.21", "C 3.01 -0.32 0.10", "C 0.65 2.54 0.10", "C 1.88 1.83 0.10", "C 0.63 3.94 0.01", "C 3.02 -1.75 0.09", "C 4.27 0.37 0.03", "C 3.10 2.52 0.01", "C -4.27 -0.37 0.01", "C -4.31 -1.78 -0.03", "C -3.10 -2.52 -0.02", "C -3.01 0.32 0.09", "C -1.81 -0.44 0.20", "C -3.02 1.75 0.09", "C -0.63 -3.94 -0.02", "C 0.61 -4.62 -0.02", "C -1.88 -1.83 0.07", "C -0.64 -2.54 0.07"], "top_of_the_path": ["Ru -0.15 -0.25 0.00", "C -1.79 2.45 0.01", "C -0.54 1.76 0.01", "C -1.82 3.88 0.01", "C 1.87 -3.95 0.00", "C 0.69 -1.90 0.00", "C 1.89 -2.54 0.00", "C 1.80 0.41 0.00", "C 3.02 -0.33 0.00", "C 0.64 2.53 0.01", "C 1.87 1.82 0.00", "C 0.63 3.93 0.01", "C 3.07 -1.76 -0.01", "C 4.27 0.36 0.00", "C 3.09 2.51 0.00", "C -4.35 -0.35 0.00", "C -4.32 -1.77 0.00", "C -3.09 -2.49 0.00", "C -3.15 0.37 0.01", "C -1.99 -0.35 0.01", "C -3.06 1.78 0.01", "C -0.61 -3.92 0.00", "C 0.63 -4.63 0.00", "C -1.88 -1.77 0.00", "C -0.59 -2.51 0.00"]}, "run_times": ["relaxation with r²SCAN+rVV10 in our DFT code (2 atoms): 4 s on 8 vCPUs (AMD EPYC).", "starting structures, relaxed by the learned potential PET-MAD-S 1.6 (70 atoms): 71 s on 4 vCPUs (AMD EPYC).", "r²SCAN+rVV10 relaxations in our DFT code, with searches for lower electronic states, 21 runs (70 to 71 atoms): 85 to 185 s each on 16 vCPUs (AMD EPYC).", "a search for resting places and paths, by the learned potential PET-MAD-S 1.6 (71 atoms): 605 s on 8 vCPUs (AMD EPYC).", "r²SCAN+rVV10 climbing elastic band in our DFT code, with a search for lower electronic states at its top, 2 runs (71 atoms): 329 to 350 s each on 16 vCPUs (AMD EPYC).", "single points in our DFT code, with searches for lower electronic states, by r²SCAN+rVV10, rev-vdW-DF2, RPBE, 4 runs (1 to 71 atoms): 30 to 614 s each on 16 vCPUs (AMD EPYC).", "HSE06+rVV10 single point in our DFT code, started from r²SCAN+rVV10's, with searches for lower electronic states, 4 runs (1 to 71 atoms): 26 to 85 s each on one H200.", "single points in our DFT code, with searches for lower electronic states, by r²SCAN+rVV10 (70 atoms): 162 s on 16 vCPUs (AMD EPYC).", "r²SCAN+rVV10 relaxation of the solid metal in our DFT code (2 atoms): 10 s on 8 vCPUs (AMD EPYC)."]}